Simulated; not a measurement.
{"property": "core-level binding energies and their shifts (XPS)", "surface": "bare Ru(0001)", "species": "SOCl2 (thionyl chloride), after a reaction on the surface. It is split into OS (bonded to the surface's Ru) and 2 × Cl (bonded to the surface's Ru). Within the adsorbate 2 S–Cl bonds opened.", "structure_from": "r²SCAN+rVV10 in our DFT code relaxed it, after a search with a learned potential. That search was for the whole adsorbate and met this product on the way, so other products may lie lower, and the barrier to it wasn't calculated. In that functional it lies at -7.19 eV from the clean slab and the free adsorbate.", "series": ["Core levels of the products of the adsorption of chlorinating gases on bare Ru(0001), changing the gas", "Core levels of the products of the adsorption of compounds of S on bare Ru(0001), changing the ligands", "Core levels of the products of the adsorption of SOCl2 on the close-packed faces of bare metals, changing the metal", "Core levels of the products of the adsorption of SOCl2 on the metals, nitrides and oxides that meet in selective deposition, changing the surface", "Core levels of the products of the adsorption of SOCl2 on Ru(0001), changing how the surface is ended"], "slab": "The slab was cut from the bulk crystal, with 4 atomic layers. The lowest 2 are held at the bulk's places. Here its cell has 64 Ru, S, O and 2 Cl in all, on 1.01 nm², which makes 0.99 of the added species per nm².", "definition": "A binding energy is the energy that takes one electron out of that atom's core shell, with the other electrons relaxed and the nuclei held, as in the main line of an X-ray photoelectron spectrum (XPS). It counts from the Fermi level. For a shift from a gas, the clean face's work function is added. A shift is this line less the other, so that a positive one is a higher binding energy. Its initial-state part is the change in the depth of the shell's Kohn–Sham level without a hole, and its final-state part is the rest, which is negative where the hole is better screened. Satellites, multiplets and vibrations are left out.", "method": "Plane-wave PAW DFT in VASP 6.6.1, in r²SCAN, RPBE and PBEsol, all on that one structure, with a cutoff of 450 eV, real-space projectors, Gaussian smearing of 0.15 eV, a shifted 3×3 mesh, and the Coulomb kernel cut off across the vacuum. The PAW files are Ru, S_GW, O and Cl_GW. Each energy is the difference of two self-consistent total energies, with and without the hole (ΔSCF). The hole is spherical and has no spin, and the rest of the core is frozen. The runs have no spin. The electron goes to the Fermi level. Our own classical correction, for a charge and its mirror image with the calculated dipole, takes out the repulsion of the hole's periodic images. Charges are Bader's, from critic2, and count the hole's own. They're only a rough guide to a shift, since a hole makes its atom's basin swell, and the border between two atoms of one element moves easily. So a species' gain of Bader electrons overstates what the hole draws from the slab, most of all where its atom is bonded to the surface. A bond here is a distance within about 0.4 Å of the sum of two covalent radii.", "scale": "The calculation gives only differences, so each functional is made to match one measured line of each element, which no shift depends on: Cl 2p3/2 at 207.39 eV in HCl gas (as given by Beach, 1985); S 2p3/2 at 170.2 eV in H2S gas (as given by Jolly, 1980); O 1s at 539.9 eV in H2O gas (as given by Ozaki et al., 2016); Ru 3d5/2 at 280 eV from the Fermi level in ruthenium (as given by the X-Ray Data Booklet).", "known_errors": "Our lab check was on faces of metals, clean and with atoms or small molecules. r²SCAN missed 19 measured shifts of the substrate's own top atoms by 0.07 eV on average, or 20% of their mean size (RPBE by 0.06 eV and PBEsol by 0.06 eV), and by 0.1 at most, and had the right sign in 15 of the 15 of 0.2 eV or more. It missed 34 binding energies by 0.20 eV on average, or 0.05% (RPBE by 0.26 eV and PBEsol by 0.27 eV), and by 0.7 at most. In a change of those from one species or surface to another it missed by 0.29 eV, or 23% of the changes' mean size. That met our own marks. On the molecules by which we chose the PAW files, r²SCAN's shifts differed on average from those of all-electron PySCF, whose whole core relaxes, by 0.09 eV for Cl (3%; 7 molecules; 0.03 eV in the final-state part alone), 0.29 eV for S (6%; 6 molecules; 0.05 eV in the final-state part alone), 0.03 eV for O (2%; 8 molecules; 0.05 eV in the final-state part alone) and 0.34 eV for Ru (5%; 3 molecules; 0.07 eV in the final-state part alone). In tests on Al, Cu or Ru, a line moved by 0.02 eV on average and 0.07 at most with the holes twice as far apart, at the same coverage (6 holes, in PBEsol); by 0.01 eV on average and 0.02 at most with a finer k-mesh (6 holes, in PBEsol); by 0.04 eV on average and 0.14 at most with a cutoff of 600 eV and exact projectors (6 holes, in r²SCAN). At the top of a tall species the holes' distance moved one by 0.11 eV. No thicker slab of a metal was tested. No shift of a surface species from a free molecule was checked against measurements, and such a one also has the error of the face's vacuum level. The lines are for this coverage, and include the field of the species in the other cells. In three PBEsol tests outside metals, a quarter of the coverage moved a line by 0.14 to 0.37 eV, or 14 to 27% of the species' change to the vacuum level. A line also depends on its structure: bonds 0.02 Å shorter moved one molecule's Hf 4f by 0.22 eV.", "substrate": {"about": "Its own lines are of a hole in a supercell of 96 atoms of the bulk crystal, at the slab's calculated lattice. The scales' crystals have lattices of their own, so even a pure metal's line can differ a little from the one that sets its scale.", "binding_energy_eV": {"Ru 3d5/2": {"r²SCAN": 279.99, "RPBE": 280.0, "PBEsol": 279.99}}, "clean_face's_work_function_eV": {"r²SCAN": 5.05, "RPBE": 4.87, "PBEsol": 5.17}, "work_function_with_the_species_in_r²SCAN_eV": 5.16}, "lines": [{"line": "Cl 2p3/2", "atom": "Cl1", "which_is": "Cl, bonded to 3 Ru of the surface", "atoms_like_it_with_itself": 2, "bond_lengths_ang": {"surface Ru": [2.47, 2.47, 2.48]}, "height_over_the_clean_face's_outermost_heavy_atom_ang": 1.9, "binding_energy_eV": {"r²SCAN": 198.81, "RPBE": 198.89, "PBEsol": 198.94}, "shifts": [{"from": "free SOCl2's Cl bonded to S", "eV": {"r²SCAN": -2.57, "RPBE": -2.57, "PBEsol": -2.31}, "initial-state_part_in_r²SCAN_eV": 0.37, "final-state_part_in_r²SCAN_eV": -2.94}], "in_r²SCAN": {"bader_charge_without_and_with_the_hole_e": [-0.46, -0.02], "species'_gain_of_bader_electrons_with_the_hole": 0.62, "correction_for_the_hole's_images_already_included_eV": -0.01}}, {"line": "S 2p3/2", "atom": "S2", "which_is": "S in OS, bonded to O, and to 2 Ru of the surface", "atoms_like_it_with_itself": 1, "bond_lengths_ang": {"O": [1.61], "surface Ru": [2.31, 2.31]}, "height_over_the_clean_face's_outermost_heavy_atom_ang": 1.9, "binding_energy_eV": {"r²SCAN": 162.78, "RPBE": 162.84, "PBEsol": 162.91}, "shifts": [{"from": "free SOCl2's S bonded to O and 2 Cl", "eV": {"r²SCAN": -6.57, "RPBE": -6.38, "PBEsol": -6.08}, "initial-state_part_in_r²SCAN_eV": -2.83, "final-state_part_in_r²SCAN_eV": -3.74}], "in_r²SCAN": {"bader_charge_without_and_with_the_hole_e": [0.46, 0.21], "species'_gain_of_bader_electrons_with_the_hole": 0.98, "correction_for_the_hole's_images_already_included_eV": 0.0}}, {"line": "O 1s", "atom": "O3", "which_is": "O in OS, bonded to S, and to Ru of the surface", "atoms_like_it_with_itself": 1, "bond_lengths_ang": {"S": [1.61], "surface Ru": [2.05]}, "height_over_the_clean_face's_outermost_heavy_atom_ang": 2.0, "binding_energy_eV": {"r²SCAN": 529.76, "RPBE": 529.84, "PBEsol": 530.0}, "shifts": [{"from": "free SOCl2's O bonded to S", "eV": {"r²SCAN": -4.33, "RPBE": -4.31, "PBEsol": -4.02}, "initial-state_part_in_r²SCAN_eV": -0.67, "final-state_part_in_r²SCAN_eV": -3.66}], "in_r²SCAN": {"bader_charge_without_and_with_the_hole_e": [-1.04, -0.72], "species'_gain_of_bader_electrons_with_the_hole": 0.84, "correction_for_the_hole's_images_already_included_eV": 0.0}}, {"line": "Ru 3d5/2", "atom": "Ru4", "which_is": "surface Ru bonded to 9 Ru, and to S of the species", "atoms_like_it_with_itself": 2, "bond_lengths_ang": {"Ru": "2.62 to 2.74", "species S": [2.31]}, "height_over_the_clean_face's_outermost_heavy_atom_ang": 0.0, "binding_energy_eV": {"r²SCAN": 279.64, "RPBE": 279.66, "PBEsol": 279.66}, "shifts": [{"from": "the substrate's own line", "eV": {"r²SCAN": -0.36, "RPBE": -0.34, "PBEsol": -0.33}, "initial-state_part_in_r²SCAN_eV": -0.34, "final-state_part_in_r²SCAN_eV": -0.02}], "in_r²SCAN": {"bader_charge_without_and_with_the_hole_e": [0.05, -0.25], "correction_for_the_hole's_images_already_included_eV": 0.0}}, {"line": "Ru 3d5/2", "atom": "Ru5", "which_is": "surface Ru bonded to 9 Ru, and to Cl of the species", "atoms_like_it_with_itself": 6, "bond_lengths_ang": {"Ru": "2.58 to 2.74", "species Cl": [2.48]}, "height_over_the_clean_face's_outermost_heavy_atom_ang": 0.0, "binding_energy_eV": {"r²SCAN": 279.72, "RPBE": 279.74, "PBEsol": 279.76}, "shifts": [{"from": "the substrate's own line", "eV": {"r²SCAN": -0.27, "RPBE": -0.26, "PBEsol": -0.23}, "initial-state_part_in_r²SCAN_eV": -0.21, "final-state_part_in_r²SCAN_eV": -0.06}], "in_r²SCAN": {"bader_charge_without_and_with_the_hole_e": [0.08, -0.2], "range_of_the_like_atoms'_initial-state_shifts_from_this_one_eV": [-0.04, 0.02], "correction_for_the_hole's_images_already_included_eV": 0.0}}, {"line": "Ru 3d5/2", "atom": "Ru6", "which_is": "surface Ru bonded to 9 Ru, and to O of the species", "atoms_like_it_with_itself": 1, "bond_lengths_ang": {"Ru": "2.59 to 2.74", "species O": [2.05]}, "height_over_the_clean_face's_outermost_heavy_atom_ang": 0.0, "binding_energy_eV": {"r²SCAN": 279.92, "RPBE": 279.93, "PBEsol": 279.94}, "shifts": [{"from": "the substrate's own line", "eV": {"r²SCAN": -0.08, "RPBE": -0.07, "PBEsol": -0.05}, "initial-state_part_in_r²SCAN_eV": -0.01, "final-state_part_in_r²SCAN_eV": -0.07}], "in_r²SCAN": {"bader_charge_without_and_with_the_hole_e": [0.24, -0.07], "correction_for_the_hole's_images_already_included_eV": 0.0}}], "agreement_of_the_functionals": {"shifts_whose_sign_they_agree_on": 5, "shifts_whose_sign_they_disagree_on": 0, "other_shifts_within_0.1_eV_of_zero_in_one_or_more": 1, "their_mean_span": "0.19 eV, or 8% of the shifts' mean size"}, "clean_face's_top_atoms'_binding_energies_in_r²SCAN_eV": ["Ru bonded to 9 Ru, 0.0 Å deep: 279.65", "Ru bonded to 12 Ru, 2.0 Å deep: 280.16"], "structure": {"about": "In Å, with z along the outward normal. The atoms with lines are numbered, and the rest of the species and the slab's nearest atoms follow.", "cell_ang": [[10.788, 0.0, 0.0], [-5.394, 9.343, 0.0], [0.0, 0.0, 19.0]], "atoms": ["Cl1 0.00 0.00 0.00", "S2 -0.96 4.11 -0.04", "O3 -2.34 3.30 0.11", "Ru4 -1.35 5.45 -1.88", "Ru5 1.36 0.78 -1.92", "Ru6 -2.71 3.09 -1.90", "Cl 1.40 7.03 0.01", "Ru 0.03 3.13 -1.89", "Ru 2.69 7.77 -1.94", "Ru 0.03 -1.56 -1.92", "Ru -1.33 0.75 -1.94", "Ru 1.39 5.46 -1.93", "Ru 0.01 7.79 -1.91", "Ru 1.37 -0.79 -3.98", "Ru 2.72 1.56 -3.97", "Ru 0.02 1.55 -4.00", "Ru -4.02 3.88 -3.98", "Ru -2.69 1.55 -3.98", "Ru -1.33 3.89 -3.99", "Ru -2.68 6.23 -4.00", "Ru 0.01 6.22 -3.99", "Ru -2.66 7.75 -1.94", "Ru -4.06 0.79 -1.94", "Ru -5.40 3.11 -1.94", "Ru 2.73 3.10 -1.93", "Ru 4.06 0.78 -1.94", "Ru -4.05 5.45 -1.94"]}, "run_times": ["the ground state of a slab in VASP, in PBEsol and then RPBE and then r²SCAN (68 atoms): 956 s on 16 vCPUs (Intel Xeon).", "a core hole of a slab in VASP, in PBEsol and then RPBE and then r²SCAN, 6 runs (68 atoms): 909 to 1,904 s each on 16 vCPUs (AMD EPYC, Intel Xeon)."]}